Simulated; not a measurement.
{"formula": "Rb3VF6", "space_group": "C2/m", "property": "band gap", "method": {"name": "HSE06, without phonons or spin–orbit coupling", "program": "dft", "known_error": "In our tests on 44 magnetic insulators of 3d metals, HSE06 missed the measured gap, mostly an edge of absorption, by 0.7 eV on average, and was usually too wide."}, "notes": ["Excitations within a partly filled d shell can absorb light far below this gap.", "Coordinates of k are in the reciprocal axes of the conventional cell.", "The remaining notes are on the crystal's structure and ground state.", "r²SCAN+U can choose the wrong magnetic order, or give one to a crystal that really has none.", "With a U, an order of the d orbitals can distort a crystal far more than it really does."], "caution": "The crystal's structure or ground state is in some doubt; see the notes after the results.", "structure": {"cell": {"a": 10.83, "b": 6.266, "c": 6.544, "beta": 123.47}, "sites": [["Rb", "2a", 0, 0, 0], ["Rb", "4i", 0.2405, 0, 0.732], ["V", "2d", 0, 0.5, 0.5], ["F", "4i", 0.2973, 0, 0.2128], ["F", "8j", 0.0514, 0.2805, 0.3477]], "relaxed_in": "r²SCAN+U (U = 1 eV on V)", "starting_structure": "a calculated one from the Materials Cloud three-dimensional crystals database, as copied in the data set Massive Atomic Diversity"}, "values": {"band_gap_eV": 3.71, "gap_type": "direct", "valence_top_at": "zone-boundary point k = (1, 0, 0)", "conduction_bottom_at": "zone-boundary point k = (1, 0, 0)", "least_direct_gap_eV": 3.71, "sizes_of_the_largest_moments_within_atomic_spheres_μB": {"V": 1.55}}, "ground_state": {"method": "r²SCAN+U", "program": "dft", "energy_above_hull_meV_per_atom": 0, "band_gap_eV": 1.88, "magnetic_order": "ferromagnetic", "kind_of_order_is_decided_in_this_method": false}, "notes_on_the_results": {"notes": ["Both edges belong to the majority spin.", "The conduction bands are as low at Γ, to within 0.01 eV.", "The remaining notes are on the crystal's structure and ground state.", "The crystal's relaxation moved far from the starting structure.", "The crystal's relaxation began in space group Fm-3m with 10 atoms in the primitive cell, and didn't keep that symmetry.", "The magnetic order is undecided, since the lowest states are too close to rank with confidence."]}, "run_times": {"this_property": ["HSE06 single point with band energies (10 atoms, 48 k-points, bands at 3 k-points, spin-polarised): 35 s on 16 vCPUs (AMD EPYC)."]}}